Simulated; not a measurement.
{"formula": "Zr8Co2Pt", "space_group": "C2/m", "property": "orbital make-up of the electronic states", "method": {"name": "r²SCAN, with Löwdin's projections of the states", "program": "our DFT code", "known_error": "In our tests on 61 crystals, our DFT code and VASP agreed within 0.05 eV on a centre and 1 point on a share nine times in ten, but another choice of orbitals often changes a share by 10 to 60% of itself, and typically moves a centre by 0.1 eV, or by 0.3 for an early metal's d and 0.7 for a metal's p."}, "notes": ["Our DFT code projects the states on free atoms' orbitals, made orthogonal by Löwdin's method, and our own script averages over energy, so counts and shares are approximate.", "A shell's centre is the mean energy of the middle 80% of its filled states, over all its element's atoms, and its marks are the means around their 10% and 90% points. Its count includes its share of the bonds, so a formally empty shell has one too.", "Energies are from the Fermi level, and states are counted down to −12 eV, or −17 for Zr 4d. A shell may have gaps between its marks, so its centre is a mean and needn't be a level. Weight in a distant band can pull a mark far out, and the centre too.", "Densities of states are of both spins, and are converged to about 5%, except beside narrow peaks and in dips. Those at the Fermi level are averaged over about 0.1 eV, so beside a steep edge they take in its tail.", "The rest of the states lies in shells that aren't named, such as most elements' outer s, or in no orbital, as between the atoms. Most metals' empty p shells aren't projected on, so their neighbours' counts and shares take in part of that weight.", "These states are calculated without spin–orbit coupling, which would split Pt 5d.", "The remaining notes are on the crystal's structure and ground state.", "r²SCAN puts the magnetic metals Cr, Fe and Co too low in energy beside many of their compounds, so one that has been made can seem unstable, most of all where that element is among its competing phases."], "values": {"filled_shells": {"Zr 4d": {"electrons_per_atom": 3.1, "centre_eV": -1.93, "lower_mark_eV": -3.9, "upper_mark_eV": -0.4}, "Co 3d": {"electrons_per_atom": 7.9, "centre_eV": -2.15, "lower_mark_eV": -2.9, "upper_mark_eV": -1.1}, "Pt 5d": {"electrons_per_atom": 8.9, "centre_eV": -4.37, "lower_mark_eV": -4.7, "upper_mark_eV": -2.9}}, "states_at_the_fermi_level_per_eV_per_atom": 0.8, "mean_states_per_eV_per_atom_in_ranges_from_the_fermi_level": {"−1.5 to 0 eV": 0.92, "−0.3 to 0 eV": 0.67, "0 to 0.3 eV": 0.84, "0 to 1.5 eV": 1.23}, "shares_at_the_fermi_level_percent": {"Zr 4d": 73, "Co 3d": 8, "Pt 5d": 4, "the rest": 14}, "states_at_the_fermi_level_per_eV_per_atom_of_its_element": {"Zr 4d": 0.81, "Co 3d": 0.35, "Pt 5d": 0.39}}, "structure": {"cell": {"a": 16.799, "b": 4.637, "c": 6.042, "beta": 110.3}, "sites": [["Zr", "4i", 0.0936, 0, 0.4816], ["Zr", "4i", 0.1788, 0, 0.0145], ["Zr", "4i", 0.2983, 0, 0.6491], ["Zr", "4i", 0.4688, 0, 0.2281], ["Co", "4i", 0.3319, 0, 0.2619], ["Pt", "2a", 0, 0, 0]], "relaxed_in": "r²SCAN", "starting_structure": "a calculated one from the Alexandria database"}, "ground_state": {"method": "r²SCAN", "program": "our DFT code", "energy_above_hull_meV_per_atom": 86, "magnetic_order": "none"}, "notes_on_the_results": {"notes": ["Within 1.5 eV of the Fermi level the density of states, per eV and atom and averaged over about 0.1 eV, is highest (1.72) at +1.10 eV. Within 1.5 eV of the Fermi level it is lowest (0.65) at −0.15 eV."]}, "run_times": {"this_property": ["Our DFT code, r²SCAN single point with density of states (11 atoms, 448 k-points, 2,700-point k-mesh for the density of states): 2.2 min on 16 vCPUs (Intel Xeon)."]}}